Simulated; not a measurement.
{"formula": "Cr5CoIr6", "space_group": "Immm", "property": "electric field gradients and quadrupole couplings", "method": {"name": "r²SCAN", "program": "dft", "known_error": "These runs use the DFT code's usual PAW data, as the ground state did."}, "notes": ["The gradients are for atoms at rest. Vzz is the tensor's principal value of largest size. A coupling is the size of eQVzz/h, for the isotope's tabulated quadrupole moment Q (Stone, IAEA, INDC(NDS)-0833, 2021). A site's number counts its element's sites in the structure's order.", "Spin–orbit coupling is left out, which can move the gradients at and beside Ir. In our tests it moved some heavy elements' by next to nothing, and Bi's in Bi₂Se₃ by over half.", "The gradients are those of the magnetic state, whose order, uneven filling of the orbitals or slight distortion can give a site a gradient or an asymmetry that the structure's symmetry forbids. Where it makes a site's atoms differ, the largest is given. An NQR line leaves out the hyperfine field of that order, which would split it.", "The remaining notes are on the crystal's structure and ground state.", "r²SCAN puts the magnetic metals Cr, Fe and Co too low in energy beside many of their compounds, so one that has been made can seem unstable, most of all where that element is among its competing phases.", "r²SCAN can give a metal moments that are too large, or that the real one lacks, and can choose the wrong order.", "r²SCAN's large moments on Cr made several metals' volumes over 5% too large in our tests."], "caution": "Some of these results are doubtful; see the notes after them.", "structure": {"cell": {"a": 3.822, "b": 7.34, "c": 11.468}, "sites": [["Cr", "2a", 0, 0, 0], ["Cr", "4i", 0, 0, 0.3311], ["Cr", "4j", 0.5, 0, 0.1625], ["Co", "2d", 0.5, 0, 0.5], ["Ir", "4h", 0, 0.2414, 0.5], ["Ir", "8l", 0, 0.2549, 0.1651]], "relaxed_in": "r²SCAN", "starting_structure": "a calculated one from the Alexandria database"}, "values": {"sites": {"Cr1": {"Vzz_1e21_V_per_m2": -0.69, "asymmetry": 0.11, "isotope": "53Cr", "quadrupole_coupling_size_MHz": 2.52, "highest_NQR_line_MHz": 1.26}, "Cr2": {"Vzz_1e21_V_per_m2": -1.23, "asymmetry": 0.15, "isotope": "53Cr", "quadrupole_coupling_size_MHz": 4.46, "highest_NQR_line_MHz": 2.24}, "Cr3": {"Vzz_1e21_V_per_m2": -0.98, "asymmetry": 0.02, "isotope": "53Cr", "quadrupole_coupling_size_MHz": 3.56, "highest_NQR_line_MHz": 1.78}, "Co": {"Vzz_1e21_V_per_m2": 1.5, "asymmetry": 0.9, "isotope": "59Co", "quadrupole_coupling_size_MHz": 15.3, "highest_NQR_line_MHz": 2.99}, "Ir1": {"Vzz_1e21_V_per_m2": 8.74, "asymmetry": 0.46, "Vzz_axis": "along b", "isotope": "191Ir", "quadrupole_coupling_size_MHz": 172, "highest_NQR_line_MHz": 89.2}, "Ir2": {"Vzz_1e21_V_per_m2": 9.28, "asymmetry": 0.28, "Vzz_axis": "at 41° to its shortest bond (to Co)", "isotope": "191Ir", "quadrupole_coupling_size_MHz": 183, "highest_NQR_line_MHz": 92.8}}}, "ground_state": {"method": "r²SCAN", "program": "dft", "energy_above_hull_meV_per_atom": 12, "magnetic_order": "antiferromagnetic"}, "notes_on_the_results": {"notes": ["By Löwdin's projections in the DFT code, Ir1's d orbitals hold 7.96 electrons, and dxy + dx²−y² − (dxz + dyz)/2 − dz² is −0.08, with z along the axis of Vzz; Ir2's d orbitals hold 7.95 electrons, and dxy + dx²−y² − (dxz + dyz)/2 − dz² is −0.07, with z along the axis of Vzz. These counts move charge from anions to cations, so they compare only between sites with like neighbours, and to about 0.03 electron. A positive imbalance makes Vzz more positive, but uneven p orbitals, which aren't counted, often outweigh it.", "The gradient at Ir1 and Ir2 is less sure than the known error says.", "At Cr1, Cr2, Cr3 and Co, a coarser mesh of k-points may change the gradient by up to a quarter, or by 0.04 × 10²¹ V/m² where it is small.", "Where the asymmetry is near 1, Vzz's sign and axis say little."]}, "run_times": {"this_property": ["r²SCAN single point with electric field gradients (24 atoms, 576 k-points, spin-polarised): 3.0 min on 16 vCPUs (Intel Xeon).", "r²SCAN single point with electric field gradients on a coarser k-mesh as a check (24 atoms, 270 k-points, spin-polarised): 46 s on 16 vCPUs (Intel Xeon).", "r²SCAN single point (24 atoms, 270 k-points, spin-polarised): 64 s on 16 vCPUs (AMD EPYC).", "Together these used 78 vCPU-minutes."]}}